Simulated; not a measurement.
{"formula": "NaBaLaH6", "space_group": "P3", "property": "orbital make-up of the electronic states", "method": {"name": "r²SCAN, with Löwdin's projections of the states", "program": "our DFT code", "known_error": "In our tests on 61 crystals, our DFT code and VASP agreed within 0.05 eV on a centre and 1 point on a share nine times in ten, but another choice of orbitals often changes a share by 10 to 60% of itself, and typically moves a centre by 0.1 eV, or by 0.3 for an early metal's d and 0.7 for a metal's p."}, "notes": ["Our DFT code projects the states on free atoms' orbitals, made orthogonal by Löwdin's method, and our own script averages over energy, so counts and shares are approximate.", "A shell's centre is the mean energy of the middle 80% of its filled states, over all its element's atoms, and its marks are the means around their 10% and 90% points. Its count includes its share of the bonds, so a formally empty shell has one too.", "Energies are from the valence-band top, and states are counted down to −12 eV, or −17 for Ba 5p and La 5d. A shell may have gaps between its marks, so its centre is a mean and needn't be a level. Weight in a distant band can pull a mark far out, and the centre too.", "The shares of the highest filled and the lowest empty state are means over any states that are degenerate with them. Those within 0.3 eV can differ, since a flatter band nearby can outweigh that state.", "The rest of the states lies in shells that aren't named, such as most elements' outer s, or in no orbital, as between the atoms. Most metals' empty p shells aren't projected on, so their neighbours' counts and shares take in part of that weight.", "The empty d shell of Ba is projected on for the shares, and not for the counts.", "The d shells of Ba and La are wide enough to take in part of the neighbours' states, so their weight in the filled states can be too high.", "The f shell of La is empty in the free atom, so its count is mixed in from other states, and its weight in the filled states depends much on the projection.", "r²SCAN puts the empty f levels of La too low, so their share of the lowest empty states can be too high.", "These states are calculated without spin–orbit coupling, which would split Ba 5p.", "The remaining notes are on the crystal's structure and ground state.", "The gap in r²SCAN is typically 20 to 30% too narrow, by our tests."], "structure": {"cell": {"a": 6.298, "c": 3.982}, "sites": [["Na", "1a", 0, 0, 0], ["Ba", "1b", "1/3", "2/3", 0.2386], ["La", "1c", "2/3", "1/3", 0.719], ["H", "3d", 0.0588, 0.6898, 0.7375], ["H", "3d", 0.4088, 0.1242, 0.2125]], "relaxed_in": "r²SCAN", "starting_structure": "a calculated one, made by putting other elements into a structure from the Materials Project or the Crystallography Open Database and relaxing it with the learned potential PET-OMat"}, "values": {"filled_shells": {"Ba 5p": {"electrons_per_atom": 6.0, "centre_eV": -11.31, "lower_mark_eV": -11.6, "upper_mark_eV": -10.4}, "La 5d": {"electrons_per_atom": 2.0, "centre_eV": -1.17, "lower_mark_eV": -1.8, "upper_mark_eV": -0.5}, "La 4f": {"electrons_per_atom": 0.1, "centre_eV": -0.85, "lower_mark_eV": -1.6, "upper_mark_eV": -0.2}, "H 1s": {"electrons_per_atom": 1.4, "centre_eV": -1.16, "lower_mark_eV": -2.3, "upper_mark_eV": -0.4}}, "shares_within_0.3_eV_of_the_valence_band_top_percent": {"H 1s": 73, "La 5d": 11, "Ba 5d": 7, "La 4f": 3, "the rest": 7}, "shares_within_0.3_eV_of_the_conduction_band_bottom_percent": {"La 5d": 47, "Ba 5d": 35, "La 4f": 6, "H 1s": 2, "the rest": 10}, "shares_of_the_highest_filled_state_percent": {"H 1s": 74, "La 5d": 10, "Ba 5d": 7, "La 4f": 2, "the rest": 7}, "shares_of_the_lowest_empty_state_percent": {"La 5d": 48, "Ba 5d": 40, "La 4f": 3, "H 1s": 1, "the rest": 7}}, "ground_state": {"method": "r²SCAN", "program": "our DFT code", "energy_above_hull_meV_per_atom": 25, "magnetic_order": "none"}, "notes_on_the_results": {"notes": ["The highest energy at which Ba 5p holds most of the states is −10.94 eV, and the next band begins 7.10 eV above that."]}, "run_times": {"this_property": ["Our DFT code, r²SCAN single point with density of states, 2 runs (9 atoms, 175 k-points, 1,400-point k-mesh for the density of states): 16 to 22 s each on 16 vCPUs (Intel Xeon).", "Of these, the runs added for the analysis of the shells (methods run: r²SCAN) used 5.9 vCPU-minutes.", "Of these, the runs added for the analysis of the band edges (methods run: r²SCAN) used 4.3 vCPU-minutes.", "A calculation may also rest on runs that weren't added for it."]}}